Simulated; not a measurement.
{"what": "the Br 3d, Si 2p and O 1s XPS lines at a defect", "defect": "a dangling bond on Si, backed by three Si (a model of the Pb1 centre)", "passivant": "Br", "place": "0.7 Å into the Si from interface 2, Si(001) under SiO₂", "stack": "SiO₂ on Si(001)", "series": ["XPS lines: one dangling bond's passivants (at H136, a dangling bond on Si, backed by three Si (a model of the Pb1 centre)) in a stack of SiO₂ on Si(001), by the passivant", "XPS lines: Br on the dangling bonds in a stack of SiO₂ on Si(001)"], "model": "The clean cell has 258 atoms and is 12.2 × 12.2 Å in the plane. It repeats 18 Å of Si and 12 Å of amorphous SiO₂, with no vacuum. In the plane the Si has r²SCAN's lattice constant (a = 5.444 Å). The film is one small, fully bonded network of about 2.3 g/cm³, which stands in for the glass. The channel's atoms with one, two and three bonds to O number 2, 6 and 2 at interface 1, and 4, 5 and 2 at interface 2. The cell is one of 48 networks that were annealed by switching bonds under a model of springs, with six H atoms on chosen sorts of site. The learned potential PET-MAD relaxed the lowest, and r²SCAN chose among eight for a low energy, a clean gap, a small field in the channel and a usual density. The cell was aged until 47 anneals and pushes with PET-MAD proposed nothing that r²SCAN put 0.01 eV lower. r²SCAN then relaxed its atoms and its period. A real interface has many local structures, and this is only one.", "method": "XPS binding energies by ΔSCF in VASP 6.6.1, with plane waves to 420 eV and PAW potentials, in the screened hybrid HSE06, the meta-GGA r²SCAN and the GGA PBEsol, each self-consistent. A binding energy is the total energy with one core electron taken from one atom, less the ground state's, with the atoms held. The valence electrons relax about the hole. The hole is spherical and has no spin, and the other core electrons are frozen, so there are no multiplets, spin–orbit splittings, satellites or widths. The structures were relaxed beforehand in our DFT code's HSE06. The runs have the one k-point (¼, ¼, ¼). The electron leaves the cell, and the hole's periodic images are removed by this study's own solution of Komsa and Pasquarello's model, with the layers' calculated optical permittivities. That leaves a lone hole at its nearest interface, with the thick layer on each side going on for ever, and with any layer of under 8.5 Å between them as it is. No layer has free carriers. The defect has the lowest form that a search found near its site, from starts that were built by rule or proposed by learned potentials. It's named as it was built, and its bonds show what it became. Only a few of the added and near atoms have a hole. Most near ones were picked for a bond to an added atom or for the largest change of their potential in our DFT code, so they aren't typical. Each charge has the spin that a search for lower electronic states found in our DFT code, and keeps it with the hole. Of the charges that stayed at the defect, those given are up to three that HSE06 has lowest as the Fermi level crosses the gap of Si, with the one at its top, and the neutral one of a bare O vacancy. None under −4 was tried, and those over +4 only for some impurities and added protons. The defect's own images are removed by that model too, with static permittivities, and its cell is lined up with the clean stack at the far atoms. The PAW files are Br_GW, H, O and Si_GW. VASP's warning from BRMIX comes once, as a charged cell's run starts from neutral atoms' densities, and is harmless there. Where mixing didn't settle, a run went on by direct minimisation, and any error from FEXCP is that first try's.", "known_errors": "Against measurements, this study's HSE06 values (r²SCAN's at metals) were off on average by 0.32 eV (28.4%) in 55 shifts of atoms at interfaces or defects (with the right sign in 50 of the 51 of 0.3 eV or more), 0.33 eV (12.1%) in 16 shifts between layers (with the right sign in 16 of the 16 of 0.3 eV or more) and 0.42 eV (42% of a typical shift of 1 eV) in 38 lines counted from another element's or from a metal's Fermi level. Our marks are 25% with nine right signs in ten for each of the first two groups, and 0.5 eV for the third. By those, the first misses. Without GeO₂'s values, whose miss led us to change Ge's PAW file, the first group was 0.29 eV (26.6%) off, and the first misses. 49 more measured values have no calculated one. A measured peak's assignment to a bonding is itself often inferred, and some were measured on another shell, as Ga's and Ge's 3d. Of the shifts in the first two groups, Si's 36 were 0.20 eV (10.8%) off; O's 12 were 0.50 eV (32.1%) off. As a test of the frozen core, HSE06's shifts between gas molecules were set against all-electron ΔSCF in PySCF: Br 3d wasn't tested; Si 2p was, on average over 5 shifts, 0.26 eV (12%) too large; O 1s was, on average over 15 shifts, 0.02 eV (1%) off. In r²SCAN, a cell of twice the area moved six shifts in three clean stacks by up to 0.04 eV (4% of a shift of 1 eV), and a 4 × 4 mesh of k-points by up to 0.01. A shift between two layers includes this model's interface dipole. Its error can only be judged from the band offsets, which have the functional's own error too. In our DFT code's HSE06 its barrier for holes from Si into amorphous SiO₂, as a mean over its interfaces, is 0.74 eV (17%) under the median of 4 laboratories' measurements. Over this study's defects the size checks average 0.02, 0.03 and 0.07 eV at charges 0, ±1 and ±2 (about 9, 3 and 6% of the initial-state changes), though far-reaching forms have none. At ±3 and ±4, where few have one, the correction for the defect's images averages 0.4 eV (25%). No higher charge has one, so those are the least sure. ", "conventions": "A shift is positive where the binding energy is higher, and counts from a layer's mean line in the clean stack: Si 2p from that of the Si and O 1s from that of the amorphous SiO₂. A mean line is that of the layer's regular inner atoms, with their mean initial state and the mean screening of up to three of them. A shift's initial-state part is that of the core's Kohn–Sham level in the ground state, and its final-state part is the rest, which comes from how the hole is screened. Each binding energy is calculated as a difference from the same line in a gas, and put on an absolute scale by the measured Br 3d₅/₂ at 77.19 eV in HBr (as given in Jolly and Perry, Lawrence Berkeley Laboratory report LBL-2565, 1974, on an old scale that is probably about 0.2 eV low), Si 2p at 107.3 eV in SiH₄ (as given in Ozaki, arXiv:1607.05544, 2016) and O 1s at 539.9 eV in H₂O (as given in Huang, J. Chem. Theory Comput., 20, 7990, 2024). A shift uses no measured value. The valence edge of Si is its bulk's, at the layer's middle in the clean stack, in each functional's own bands, and a crystal's includes spin–orbit coupling. Its distance from this cell's last filled level is our DFT code's, with r²SCAN's for PBEsol. A measurement from the Fermi level is higher by that level's height over the edge. An IAO charge is an atom's charge in our DFT code's intrinsic atomic orbitals, in HSE06, without the hole. Atoms keep their numbers in the clean stack. A depth counts from the plane that divides two layers, which an interface's own atoms can lie on either side of. Both interfaces are Si(001) under SiO₂. Added atoms follow the last. A change is an atom's binding energy with the defect, less its own in the clean stack. Places in Å count from the defect's centre, with z across the layers.", "mean_lines_of_the_clean_stack": [{"line": "Si 2p", "layer": "Si", "inner_atoms": 90, "of_which_a_hole_counts_in_the_mean": 1, "shift_eV": "the zero", "Si 2p binding energy from the valence edge of Si, eV": {"HSE06": 99.15, "r²SCAN": 99.29, "PBEsol": 99.62}, "standard_deviation_of_their_initial_state_shifts_in_PBEsol_eV": 0.07, "slope_of_the_layer's_initial_state_shifts_along_z_in_PBEsol_eV_per_nm": 0.03, "part of the line that is screening by the other layers, in the continuum model, eV": 0.02}, {"line": "Si 2p", "layer": "amorphous SiO₂", "inner_atoms": 23, "of_which_a_hole_counts_in_the_mean": 3, "shift_eV": {"HSE06": 4.09, "r²SCAN": 4.21, "PBEsol": 3.82}, "Si 2p binding energy from the valence edge of Si, eV": {"HSE06": 103.24, "r²SCAN": 103.5, "PBEsol": 103.43}, "standard_deviation_of_their_initial_state_shifts_in_PBEsol_eV": 0.13, "slope_of_the_layer's_initial_state_shifts_along_z_in_PBEsol_eV_per_nm": 0.11, "part of the line that is screening by the other layers, in the continuum model, eV": -0.22}, {"line": "O 1s", "layer": "amorphous SiO₂", "inner_atoms": 42, "of_which_a_hole_counts_in_the_mean": 3, "shift_eV": "the zero", "O 1s binding energy from the valence edge of Si, eV": {"HSE06": 532.3, "r²SCAN": 532.63, "PBEsol": 532.79}, "standard_deviation_of_their_initial_state_shifts_in_PBEsol_eV": 0.1, "slope_of_the_layer's_initial_state_shifts_along_z_in_PBEsol_eV_per_nm": 0.11, "part of the line that is screening by the other layers, in the continuum model, eV": -0.22}], "the_same_atoms_in_the_clean_stack": [{"atom": "Si7", "place": "0.7 Å into the Si from interface 2", "bonds_angstrom": {"H136": 1.486, "Si17": 2.349, "Si16": 2.367, "Si8": 2.403}, "iao_charge": -0.01, "Si 2p shift, eV": {"HSE06": 0.21, "r²SCAN": 0.23, "PBEsol": 0.16}, "parts_of_PBEsol's_shift_eV": {"initial_state": -0.18, "final_state": 0.34}}, {"atom": "O204", "place": "1.0 Å into the amorphous SiO₂ from interface 2", "bonds_angstrom": {"Si143": 1.62, "Si2": 1.645}, "bond_angles_degrees": [158], "iao_charge": -0.9, "O 1s shift, eV": {"HSE06": -0.54, "r²SCAN": -0.56, "PBEsol": -0.55}, "parts_of_PBEsol's_shift_eV": {"initial_state": 0.31, "final_state": -0.86}}], "with_the_defect": [{"charge": "0", "net_spin_moment_mu_B": 0, "Fermi levels at which our DFT code's HSE06 has it lowest of the charges that stayed at the defect, in eV over the valence edge of Si where that layer comes nearest, in a gap of 1.13 eV": [0.0, 1.13], "place": "at interface 2", "new_bonds_angstrom": {"Si7–Br259": 2.22}, "atoms_with_a_hole": [{"atom": "Br259", "which": "added", "place": "0.8 Å into the amorphous SiO₂ from interface 2", "bonds_angstrom": {"Si7": 2.224}, "iao_charge": -0.18, "Br 3d₅/₂ binding energy from the valence edge of Si, eV": {"HSE06": 68.58, "r²SCAN": 68.86, "PBEsol": 69.01}}, {"atom": "Si7", "which": "bonded to the added Br", "place": "0.9 Å into the Si from interface 2", "bonds_angstrom": {"Br259": 2.224, "Si17": 2.319, "Si16": 2.355, "Si8": 2.403}, "iao_charge": 0.12, "Si 2p shift, eV": {"HSE06": 0.81, "r²SCAN": 0.81, "PBEsol": 0.71}, "parts_of_PBEsol's_shift_eV": {"initial_state": 0.45, "final_state": 0.26}, "change_eV": {"HSE06": 0.6, "r²SCAN": 0.57, "PBEsol": 0.55}, "parts_of_PBEsol's_change_eV": {"initial_state": 0.63, "final_state": -0.08}}, {"atom": "O204", "which": "3.8 Å from the defect's centre", "place": "1.1 Å into the amorphous SiO₂ from interface 2", "bonds_angstrom": {"Si143": 1.619, "Si2": 1.636}, "bond_angles_degrees": [167], "iao_charge": -0.9, "O 1s shift, eV": {"HSE06": -0.69, "r²SCAN": -0.7, "PBEsol": -0.69}, "parts_of_PBEsol's_shift_eV": {"initial_state": 0.22, "final_state": -0.91}, "change_eV": {"HSE06": -0.15, "r²SCAN": -0.14, "PBEsol": -0.13}, "parts_of_PBEsol's_change_eV": {"initial_state": -0.09, "final_state": -0.04}}], "near_atoms_angstrom": {"Si7": [0.74, -0.08, 0.83], "Br259": [-0.74, 0.08, -0.83], "Si17": [-0.28, 1.59, 2.07], "Si16": [0.77, -2.15, 1.95], "Si8": [2.95, 0.55, 0.14], "O191": [1.36, -0.09, -3.1], "O205": [1.21, 2.39, -2.14], "O235": [3.16, 0.84, -1.44], "Si4": [-1.1, 3.35, 0.72], "Si160": [2.18, 1.24, -2.67], "O204": [-3.27, -1.6, -1.09], "O257": [-2.59, 2.83, 0.26], "O215": [-1.4, -2.0, -3.02], "O134": [3.46, 1.8, 1.01], "O135": [4.01, -0.6, 0.51], "Si143": [-2.88, -1.46, -2.66], "O240": [-2.85, 0.07, -3.15], "Si28": [1.43, 2.19, 3.52], "Si27": [2.61, -1.62, 3.34]}, "PBEsol's initial-state changes of the near atoms' lines, with no hole, eV": {"Si7 2p": 0.63, "Si17 2p": -0.1, "Si16 2p": 0.04, "Si8 2p": 0.05, "O191 1s": -0.06, "O205 1s": -0.07, "O235 1s": 0.07, "Si4 2p": 0.02, "Si160 2p": -0.01, "O204 1s": -0.09, "O257 1s": -0.03, "O215 1s": -0.08, "O134 1s": 0.06, "O135 1s": 0.04, "Si143 2p": -0.03, "O240 1s": 0.02, "Si28 2p": -0.08, "Si27 2p": 0.04}}], "agreement_of_the_functionals_on_the_changes": {"margin": 0.1, "all methods": {"on_each_atom's_sign": {"agree": 2, "disagree": 0}, "on_each_pair's_order": {"agree": 1, "disagree": 0}}, "r²SCAN against HSE06": {"on_each_atom's_sign": {"agree": 2, "disagree": 0}, "on_each_pair's_order": {"agree": 1, "disagree": 0}, "mean_difference": -0.01, "mean_absolute_difference_as_percent_of_the_mean_size": 5.3, "mean_absolute_difference_in_changes_between_atoms_as_percent_of_their_mean_size": 5.3}, "PBEsol against HSE06": {"on_each_atom's_sign": {"agree": 2, "disagree": 0}, "on_each_pair's_order": {"agree": 1, "disagree": 0}, "mean_difference": -0.015, "mean_absolute_difference_as_percent_of_the_mean_size": 9.3, "mean_absolute_difference_in_changes_between_atoms_as_percent_of_their_mean_size": 9.3}}, "median minutes for one hole on 32 CPUs, with each functional starting from the last one's orbitals": {"PBEsol": 4.2, "r²SCAN": 5.2, "HSE06": 20.5}, "run_times": ["single points of the ground state in VASP, in PBEsol, then r²SCAN, then HSE06, 2 runs (258 atoms): 1,831 to 2,171 s each on 32 vCPUs (AMD EPYC, Intel Xeon).", "single points with a core hole in VASP, in PBEsol, then r²SCAN, then HSE06, 12 runs (258 atoms): 1,256 to 2,900 s each on 32 vCPUs (AMD EPYC, Intel Xeon)."]}